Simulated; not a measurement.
{"formula": "Ag3Cd2RuO6", "space_group": "C2/m", "property": "magnetic ordering temperature, exchange couplings and magnons", "method": {"name": "r²SCAN linear response, with a classical Monte Carlo", "program": "The DFT code and UppASD 6.0.2", "known_error": "On insulators it came within a fifth of the measured ordering temperature for 10 of 16 in our first test, but within a quarter for only 3 of 11 in a second, where it gave 0.5 to 5 times the measured one."}, "notes": ["These values belong to the calculated collinear order, which may well not be the real one, and another order would have others.", "The spins are turned slightly, with all the electrons free to relax, and the energy is mapped on E = −Σ J e·e over pairs of unit vectors, so a positive J favours parallel spins.", "The response is on a k-mesh of 80 points, with 252 empty bands and a smearing of 0.05 eV.", "The model leaves out anisotropy, which can hold a collinear order against a small gain.", "The Curie–Weiss temperature is much rougher than an ordering temperature, and can have the wrong sign where couplings compete.", "A coupling's neighbours are the number of such pairs that an atom of its first site has, on average.", "With the same couplings, quantum spins S would have mean-field and Curie–Weiss temperatures (S + 1)/S times as large as these classical ones.", "The remaining notes are on the crystal's structure and ground state.", "A non-collinear magnetic order, of which none was calculated, may be lower.", "r²SCAN can choose the wrong magnetic order, or give one to a crystal that really has none."], "caution": "Some of these results are doubtful; see the notes after them.", "values": {"neel_temperature_K": null, "mean_field_temperature_K": null, "curie_weiss_temperature_K": -173, "model_keeps_the_order": false, "magnon_bandwidth_meV": null, "mean_spins_with_what_they_induce_μB": {"Ru": 2.89}, "chief_couplings": [{"pair": "Ru–Ru", "distance_Å": 5.69, "neighbours": 6, "spins": "67% opposed", "J_meV": -5.29}, {"pair": "Ru–Ru", "distance_Å": 6.57, "neighbours": 2, "spins": "opposed", "J_meV": -3.7}, {"pair": "Ru–Ru", "distance_Å": 7.27, "neighbours": 2, "spins": "opposed", "J_meV": -0.95}, {"pair": "Ru–Ru", "distance_Å": 8.02, "neighbours": 4, "spins": "parallel", "J_meV": -0.91}]}, "structure": {"cell": {"a": 5.681, "b": 9.861, "c": 6.569, "beta": 107.57}, "sites": [["Ag", "2a", 0, 0, 0], ["Ag", "4g", 0, 0.3504, 0], ["Cd", "4h", 0, 0.1666, 0.5], ["Ru", "2d", 0, 0.5, 0.5], ["O", "4i", 0.151, 0, 0.3285], ["O", "8j", 0.084, 0.3553, 0.3292]], "relaxed_in": "r²SCAN", "starting_structure": "a calculated one from the Alexandria database"}, "ground_state": {"method": "r²SCAN", "program": "dft", "energy_above_hull_meV_per_atom": 0, "magnetic_order": "antiferromagnetic"}, "notes_on_the_results": {"notes": ["In this calculation it is an insulator.", "All of one atom's couplings add up to: Ru +17.7 meV. In such a sum each counts as positive where it favours this order. The model fades them out between 7 and 14 Å, and each sum is of the faded ones, though the chief couplings are given whole. In the model, parallel spins lie 31 meV per spin above this order, with the structure held.", "Cooled in UppASD, the model ends in a spiral or canted state, 1.6 meV per spin below this order. That gain is 15.2% of the cooled state's energy. In that state the Ru–Ru pairs at 5.69 Å that are parallel in this order have a mean cosine of −0.50, and the Ru–Ru pairs at 5.69 Å that are opposed in this order have a mean cosine of −0.50.", "In a classical Monte Carlo (UppASD) the cooled state orders at 42 K, against 80 K in mean field. Since that state isn't the collinear order that was calculated, neither of its temperatures is given as a value. Couplings from small turns may not hold so far from the calculated order, so they suggest only that turning some spins would lower it.", "In our tests this response put near neighbours' couplings up to about 4 meV too far in favour of the order that it started from. With couplings as weak as these, that can decide whether the order is stable, and raise its temperature and its magnons' energies and speeds.", "The remaining notes are on the crystal's structure and ground state.", "Without a U, the gap in r²SCAN of a compound with moments on an open d shell can be several times too narrow.", "The ground state leaves out spin–orbit coupling, which is strong on Ru, and can change or remove the moments, and with them the order and any gap."]}, "run_times": {"this_property": ["r²SCAN single point (24 atoms, 48 k-points, spin-polarised, light settings): 26 s on 16 vCPUs (Intel Xeon).", "r²SCAN single point with exchange couplings (24 atoms, 80 k-points, spin-polarised): 11 min on 16 vCPUs (Intel Xeon).", "UppASD, classical Heisenberg Monte Carlo temperature scan with the model's ground state (2 spins and 62 couplings per cell, supercells of some thousands of spins): 21 s on 16 vCPUs (AMD EPYC).", "Together these used 3.1 vCPU-hours."]}}